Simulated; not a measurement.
{"formula": "BaCa4Cu2N4", "space_group": "P4/ncc", "property": "Bader charges", "method": {"name": "r²SCAN, with Bader's analysis of the density", "program": "our DFT code", "known_error": "In our tests on over 100 crystals, our DFT code's and VASP's mean charges of an element differed by 0.01 e in the median, and by about 0.3 e at most, in perchlorates, where our DFT code's match a calculation with all the electrons."}, "notes": ["A Bader charge is not an oxidation state: in a salt it's usually smaller, and in an alloy it also counts how the atoms share the space.", "Our own script averages the atoms' charges, and gives any maximum of the density on a bond between two like atoms of a non-metal or metalloid to those atoms."], "caution": "The crystal's structure or ground state is in some doubt; see the notes after the results.", "values": {"mean_charges_e": {"Ba": 1.32, "Ca": 1.42, "Cu": 0.06, "N": -1.78}, "mean_basin_volumes_Å3": {"Ba": 29.5, "Ca": 14.2, "Cu": 22.0, "N": 19.9}}, "structure": {"origin_choice": 2, "cell": {"a": 8.228, "c": 12.42}, "sites": [["Ba", "4c", 0.25, 0.25, 0.1555], ["Ca", "16g", 0.0839, 0.6306, 0.0877], ["Cu", "8f", 0.097, 0.903, 0.25], ["N", "16g", 0.0693, 0.6245, 0.8963]], "relaxed_in": "r²SCAN", "starting_structure": "a measured one from the Crystallography Open Database"}, "ground_state": {"method": "r²SCAN", "program": "our DFT code", "energy_above_hull_meV_per_atom": 0, "magnetic_order": "none"}, "notes_on_the_results": {"notes": ["The remaining notes are on the crystal's structure and ground state.", "In r²SCAN, a gap as narrow as this crystal's is often half the real one, or less."]}, "run_times": {"this_property": ["Our DFT code, r²SCAN single point with Bader charges (44 atoms, 75 k-points): 28 s on 16 vCPUs (AMD EPYC)."]}}